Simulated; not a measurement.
{"formula": "Co2MnS4", "space_group": "Imma", "property": "orbital make-up of the electronic states", "method": {"name": "r²SCAN, with Löwdin's projections of the states", "program": "our DFT code", "known_error": "In our tests on 61 crystals, our DFT code and VASP agreed within 0.05 eV on a centre and 1 point on a share nine times in ten, but another choice of orbitals often changes a share by 10 to 60% of itself, and typically moves a centre by 0.1 eV, or by 0.3 for an early metal's d and 0.7 for a metal's p."}, "notes": ["Our DFT code projects the states on free atoms' orbitals, made orthogonal by Löwdin's method, and our own script averages over energy, so counts and shares are approximate.", "A shell's centre is the mean energy of the middle 80% of its filled states, over all its element's atoms, and its marks are the means around their 10% and 90% points. Its count includes its share of the bonds, so a formally empty shell has one too.", "Energies are from the Fermi level, and states are counted down to −12 eV, or −17 for S 3p. A shell may have gaps between its marks, so its centre is a mean and needn't be a level. Weight in a distant band can pull a mark far out, and the centre too.", "Densities of states are of both spins, and are converged to about 5%, except beside narrow peaks and in dips. Those at the Fermi level are averaged over about 0.1 eV, so beside a steep edge they take in its tail.", "The rest of the states lies in shells that aren't named, such as most elements' outer s, or in no orbital, as between the atoms. Most metals' empty p shells aren't projected on, so their neighbours' counts and shares take in part of that weight.", "The remaining notes are on the crystal's structure and ground state.", "Without a U, r²SCAN can turn an insulating sulfide or selenide with moments into a metal, as r²SCAN did GaV₄S₈ in our tests, though most such metals had no gap in HSE06 either.", "r²SCAN can give a metal moments that are too large, or that the real one lacks, and can choose the wrong order."], "structure": {"cell": {"a": 6.788, "b": 6.835, "c": 9.631}, "sites": [["Co", "4a", 0, 0, 0], ["Co", "4e", 0, 0.25, 0.6269], ["Mn", "4c", 0.25, 0.25, 0.25], ["S", "8h", 0, 0.0087, 0.2367], ["S", "8i", 0.2253, 0.25, 0.0033]], "relaxed_in": "r²SCAN", "starting_structure": "a calculated one from the Alexandria database"}, "values": {"filled_shells": {"Co 3d": {"electrons_per_atom": 7.6, "centre_eV": -2.33, "lower_mark_eV": -4.8, "upper_mark_eV": -0.8}, "Mn 3d": {"electrons_per_atom": 5.3, "centre_eV": -3.57, "lower_mark_eV": -5.4, "upper_mark_eV": -1.5}, "S 3p": {"electrons_per_atom": 4.7, "centre_eV": -4.12, "lower_mark_eV": -6.3, "upper_mark_eV": -1.4}}, "states_at_the_fermi_level_per_eV_per_atom": 0.27, "mean_states_per_eV_per_atom_in_ranges_from_the_fermi_level": {"−1.5 to 0 eV": 0.76, "−0.3 to 0 eV": 0.37, "0 to 0.3 eV": 0.3, "0 to 1.5 eV": 0.55}, "shares_at_the_fermi_level_percent": {"Co 3d": 53, "S 3p": 24, "Mn 3d": 14, "the rest": 8}, "states_at_the_fermi_level_per_eV_per_atom_of_its_element": {"Co 3d": 0.51, "Mn 3d": 0.28, "S 3p": 0.12}}, "ground_state": {"method": "r²SCAN", "program": "our DFT code", "energy_above_hull_meV_per_atom": 35, "magnetic_order": "ferrimagnetic"}, "notes_on_the_results": {"notes": ["Within 1.5 eV of the Fermi level the density of states, per eV and atom and averaged over about 0.1 eV, is highest (1.70) at −1.45 eV. It stays above half of that from −1.78 to −1.02 eV, which reaches beyond those 1.5 eV. Within 1.5 eV of the Fermi level it is lowest (0.27) at the Fermi level.", "The remaining notes are on the crystal's structure and ground state.", "Another structure of this formula, one built by analogy with a form of NiCo₂S₄, in space group Fd-3m, lies 23 meV per atom below the crystal."]}, "run_times": {"this_property": ["Our DFT code, r²SCAN single point with density of states (14 atoms, 7×7×7 k-mesh, 12×12×12 k-mesh for the density of states, spin-polarised): 99 s on 16 vCPUs (AMD EPYC)."]}}